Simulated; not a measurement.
{"formula": "ZrPN3", "space_group": "C2/c", "property": "dielectric response", "method": {"name": "r²SCAN perturbation theory, at 0 K", "program": "dft"}, "notes": ["The indices and the reflectance, at normal incidence, hold well below the gap and above the vibrations, and the polarisability is by Clausius and Mossotti's relation. A single permittivity is a mean over directions, and the single index and the reflectance follow from the mean electronic permittivity. The principal indices are listed lowest first, and the birefringence is their spread.", "Tensors have x along a and y in the plane of a and b, and a Born tensor is that of the atom at its site's listed position, with a row for each direction of the field. An element's sites are numbered in the structure's order.", "The listed frequencies are harmonic, at Γ and transverse, with each degenerate set given once. Stability away from Γ wasn't calculated.", "The remaining notes are on the crystal's structure and ground state.", "The gap in r²SCAN is typically 20 to 30% too narrow, by our tests."], "caution": "Some of these results are doubtful; see the notes after them.", "values": {"static_permittivity": 20.5, "electronic_permittivity": 6.62, "ionic_permittivity": 13.9, "refractive_index": 2.57, "principal_refractive_indices": [2.501, 2.523, 2.69], "birefringence": 0.189, "reflectance_below_the_gap": 0.194, "electronic_polarisability_Å3_per_formula_unit": 8.59, "static_permittivity_tensor": [[17.5, 0, -1.8], [0, 18.1, 0], [-1.8, 0, 25.9]], "electronic_permittivity_tensor": [[6.39, 0, 0.33], [0, 6.37, 0], [0.33, 0, 7.1]], "born_charges_e": [{"site": "Zr1", "mean": 5.56, "tensor": [[4.82, 0, -0.04], [0, 5.71, 0], [-0.96, 0, 6.14]]}, {"site": "Zr2", "mean": 4.68, "tensor": [[3.96, 0, 0.11], [0, 4.47, 0], [0.63, 0, 5.6]]}, {"site": "P", "mean": 4.26, "tensor": [[5.1, 0.44, 0.58], [-0.17, 3.46, 0.59], [0.76, 0.59, 4.23]]}, {"site": "N1", "mean": -3.37, "tensor": [[-3.96, -0.01, -0.81], [0.1, -2.87, 0.31], [-0.63, -0.07, -3.27]]}, {"site": "N2", "mean": -3.13, "tensor": [[-2.83, -1.17, -0.24], [-1.2, -3.17, 0.23], [-0.33, 0.37, -3.38]]}, {"site": "N3", "mean": -2.89, "tensor": [[-2.7, 0.35, 0.44], [0.1, -2.51, -0.41], [0.36, -0.41, -3.46]]}], "infrared_active_frequencies_cm-1": [135, 174, 197, 238, 243, 266, 319, 357, 359, 403, 408, 448, 464, 484, 548, 552, 607, 619, 648, 663, 675, 852, 938, 949, 988, 1066, 1091], "permittivity_that_each_adds": [0.31, 2.97, 0.06, 0.14, 2.02, 1.11, 0.61, 0.71, 0.68, 0.64, 0.01, 0.13, 0.01, 1.38, 0.55, 0.71, 0.1, 0.05, 0.01, 0.23, 0.01, 0.3, 0.22, 0.75, 0.0, 0.04, 0.11], "other_optical_frequencies_cm-1": [98, 116, 154, 182, 205, 225, 237, 265, 296, 332, 358, 382, 404, 416, 423, 460, 518, 554, 575, 590, 646, 648, 686, 707, 866, 917, 959, 1009, 1049, 1093], "highest_polar_longitudinal_frequency_cm-1": 1150}, "structure": {"cell": {"a": 9.821, "b": 8.862, "c": 5.261, "beta": 105.36}, "sites": [["Zr", "4e", 0, 0.1034, 0.25], ["Zr", "4e", 0, 0.6739, 0.25], ["P", "8f", 0.2097, 0.4079, 0.2533], ["N", "8f", 0.1211, 0.1043, 0.6561], ["N", "8f", 0.1285, 0.2578, 0.1343], ["N", "8f", 0.1435, 0.4698, 0.5002]], "relaxed_in": "r²SCAN", "starting_structure": "a calculated one from the Alexandria database"}, "ground_state": {"method": "r²SCAN", "program": "dft", "energy_above_hull_meV_per_atom": 0, "magnetic_order": "none"}, "notes_on_the_results": {"notes": ["The k-mesh may be coarse for the vibrations. It wasn't refined further, since a small error in their forces would change the static permittivity by under 4%.", "Of the 13.9 that the ions add to the mean permittivity, 2.97 comes from the vibration at 174 cm⁻¹ (kinetic energy 37% N, 35% Zr and 28% P), 2.02 from that at 243 cm⁻¹ (40% Zr, 36% N and 24% P) and 1.38 from that at 484 cm⁻¹ (76% N and 22% P). The lowest vibration that adds 0.1 or more is at 135 cm⁻¹ (94% Zr), and adds 0.31. The polar vibrations' mean frequency, weighted by what each adds and taken over inverse squares, is 262 cm⁻¹.", "The lowest optical vibration's kinetic energy is 82% Zr and 10% N, and the highest one's 85% N and 14% P.", "The structure's symmetry forbids piezoelectricity."], "on_the_method": {"known_error": "In our tests against measurements, in r²SCAN, electronic permittivities over 5, in transition metals' compounds, were typically 16% too high (12 crystals), and static ones from 20 to 40 were 16% off (20, mostly measured at room temperature)."}}, "run_times": {"this_property": ["r²SCAN DFPT Γ-point phonons, permittivity and Born charges with their ground state (20 atoms, 75 k-points, further k-points of its own for the field's response): 38 s on 16 vCPUs (AMD EPYC)."]}}